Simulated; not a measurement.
{"what": "Modifying a surface, as before an etch: added H, on bare rutile SnO₂(110)", "coverage": "18 H atoms in the cell, which is 14.0 per nm², or 3 for each (1×1) cell of the unreconstructed face", "series": "The coverage changes, through 2, 4, 6, 8, 12 and 18 in the cell.", "method": "Plane-wave PAW DFT in our DFT code, with a smooth cutoff centred on 570 eV, a Γ-centred 2×2 mesh, a dipole correction, and Gaussian smearing of 0.02 eV, extrapolated to zero. Slabs and gases were relaxed in r²SCAN+rVV10. RPBE, rev-vdW-DF2 and HSE06 are single points on the r²SCAN+rVV10 structures and lattice, and of those only rev-vdW-DF2 has dispersion. The cell keeps the untreated lattice, so a modified layer can be strained. Energies have no zero-point, thermal or spin–orbit terms, and none is a barrier. Each slab's energy had a search for lower electronic states, spin-polarised ones included (a lighter one in HSE06). Each gas is the lowest of a few shapes, in each functional's own lowest spin, which needn't be the measured ground state.", "starting_surface": "Sn₄₈O₉₆, over 128.8 Å². The slab was cut from the bulk crystal, with 4 trilayers, of which the lowest 2 are held. Its back is bare and relaxed. Binding on this face changes with the number of layers. On the bare slab, split water is bound about 0.1 eV (6%) more weakly than with five or six.", "search": "Basin hopping with short anneals, on the learned potentials PET-MAD-XS and PET-MAD-S (1.6), which have no spin, tried 20,374 structures, with the added atoms on the surface, in its bonds and beneath it. From the lowest, 400 more were tried on another learned potential. The lowest structures at a neighbouring coverage (after a further search) were also tried here, first on a learned potential. The surface's own atoms could move, but none was added or lost. A structure didn't count if a molecule had come off (but for a hydride that hydrogen bonds hold), if two like added atoms had bonded, if one lay among the held atoms, or if it stood over 6 Å above the starting top. DFT calculated 20 of them and relaxed 8, with PET-MAD-S choosing the optimiser's steps. The lowest in this cell needn't be the real surface's form, nor one that it can reach.", "known_errors": "This surface's values haven't been checked against measurements. On elemental metals, r²SCAN+rVV10 overbound 14 measured adatoms by a mean 12% of their bonds (0.41 eV), and RPBE erred by 5%. Against nine measured enthalpies of reactions among main-group gases, the bare electronic energies were off by a mean 2% (0.16 eV) in r²SCAN+rVV10, 8% in RPBE, 5% in rev-vdW-DF2 and 2% in HSE06. Against four of tungsten's fluorides, which also lack spin–orbit coupling, r²SCAN+rVV10 overbound by a mean 7% (0.9 eV). Removal energies haven't been checked against measurements, and aren't etch rates. They can jump by several eV between coverages, with how well the hole heals. Of about 1,600 whose remaining atoms another calculation also reached, a fifth were over 10% lower with the rest in its lowest known form. RPBE's removal energies can be far below the others'. In one test each on Si, TiN and HfO₂, relaxing the slabs in RPBE at its own volume raised them by 1, 5 and 19% (up to 0.65 eV), which closed under a fifth of that difference. A second search, twice as hard and from another seed, ended over 0.05 eV a cell above or below the first in 3 of 78 plain overlayers, and in 33 of 76 rebuilt layers. Those 33 differed by a median 3% of the mean reaction energy (0.04 eV), and four by over 10%. On the same structures and one k-point, VASP differed from our DFT code by a mean 0.7% in both 173 reaction energies (0.01 eV) and 100 removal energies (0.03 eV). Lower structures can still have been missed. A rebuilt layer's shift of levels depends on the structure that its search ended in, which all the methods share. In 76 such layers a second search moved it by a mean 22% (0.24 eV) in r²SCAN+rVV10, and by up to 2 eV, with a change of sign. It moved 78 plain overlayers' shifts by a mean 4%, and seven of those by 0.05 to 0.5 eV.", "doubts": ["Some of these results are doubtful; see the notes after them."], "lowest_structure_in_r²SCAN+rVV10": "Back bonds broken in the cell: 23. Added atoms that lie beneath a neighbour, other than H on N, O or a halogen: 0. Atoms other than H, N, O, S and halogens that lie over 1.2 Å from the starting places that they best match: 5 Sn (up to 4.0 Å; 2 lifted by over 1.5 Å, and at most 3.2). New bonds among the surface's own atoms: 3 Sn–O. Formed, and still on the surface: 4 H₂O (1 bonded to an atom of the surface).", "reaction_energies_eV (negative is downhill)": [{"reaction": "1/2 H₂(g) → H(surface)", "mean_from_the_starting_surface": {"r²SCAN+rVV10": -0.37, "RPBE": -0.5, "rev-vdW-DF2": -0.51, "HSE06": -0.5}, "methods_on_its_sign": "they agree", "mean_from_12_to_18_in_the_cell": {"r²SCAN+rVV10": -0.01, "RPBE": -0.3, "rev-vdW-DF2": -0.22, "HSE06": -0.2}}, {"reaction": "H(g) → H(surface)", "mean_from_the_starting_surface": {"r²SCAN+rVV10": -2.71, "RPBE": -2.78, "rev-vdW-DF2": -2.94, "HSE06": -2.77}, "methods_on_its_sign": "they agree"}], "taking_off_an_atom": {"about": "The energy to take one atom of the surface into the gas, alone or with ligands from within 5 Å. PET-MAD-S ranked up to 12 unlike atoms that have enough within that reach, mostly with only their own and the nearest others, and DFT relaxed what the easiest of those left behind. That had no further search, so each value is an upper bound on its reaction's energy in this cell. A lone atom was taken from a modified site. Bonds and moves are net changes, since a like atom can drop into the hole. Only these products were tried.", "from_this_surface": [{"leaves_as": "H₂O(g)", "its_unpaired_electrons_in_r²SCAN+rVV10": 0, "energy_eV": {"r²SCAN+rVV10": 0.82, "RPBE": 0.44, "rev-vdW-DF2": 0.81, "HSE06": 0.66}, "methods_on_the_sign": "they agree", "its_ligands": "It had 2 of its 2 ligands already.", "atoms_tried": 12, "largest_move_of_the_rest_Å": 2.12, "doubts": ["Some of these results are doubtful; see the notes after them."], "notes_on_the_results": {"doubts": ["In r²SCAN+rVV10, aligned at the held atoms, its highest filled level lies at -0.2 eV from the starting surface's lowest empty one, so electrons have probably gone into the conduction band. The step to the next level is then no true gap, and the energy may depend more than usual on the cell, the mesh and the functional."]}}]}, "the_modified_layer": {"about": "All in r²SCAN+rVV10, as means over each group. For the surface's own atoms, two numbers are the values before and after the modification. Bonds are judged by distance. A back bond joins two of the starting surface's atoms, other than H and terminal groups, and counts as broken once it's 25% longer or another atom has gone into it. ICOHP (more negative for a stronger covalent bond, and not a bond energy) and the bond order ICOBI come from our DFT code's own, still provisional projection, and compare only between bonds of the same elements. Bader's charges are left out where their basins are in doubt. Löwdin's depend on the projection, and show only trends.", "added_atoms": [{"atoms": "18 H, bonded to 1 O", "height_over_those_Å": 0.01, "Bader_charge_e": 0.61, "Löwdin_charge_e": 0.39, "H–O": {"length_Å": 0.984, "range_Å": [0.96, 1.02], "ICOHP_eV": -9.13, "ICOBI": 0.74}}], "lowest_and_highest_added_atom_over_the_starting_top_Å": [-1.91, 2.41], "mean_distance_to_the_nearest_like_added_atom_Å": {"H": 2.01}, "the_surface's_atoms": [{"atoms": "7 O, bonded to 1 H of the added atoms", "rise_Å": 0.3, "Bader_charge_e": [-1.24, -1.29], "change_of_Löwdin_charge_e": 0.06, "back_bonds_an_atom": {"before": 2.4, "kept": 1.9, "broken": 0.6}, "kept_back_bonds": {"to": "Sn", "length_Å": [2.015, 2.177], "ICOHP_eV": [-5.48, -3.58], "ICOBI": [0.615, 0.438]}}, {"atoms": "3 lifted O, bonded to 1 H of the added atoms", "rise_Å": 2.16, "Bader_charge_e": [-1.25, -1.3], "change_of_Löwdin_charge_e": 0.03, "back_bonds_an_atom": {"before": 2.7, "kept": 1.3, "broken": 1.3}, "kept_back_bonds": {"to": "Sn", "length_Å": [2.062, 2.083], "ICOHP_eV": [-4.75, -4.36], "ICOBI": [0.511, 0.578]}}, {"atoms": "4 lifted O, bonded to 2 H of the added atoms", "rise_Å": 2.52, "Bader_charge_e": [-1.26, -1.26], "change_of_Löwdin_charge_e": 0.11, "back_bonds_an_atom": {"before": 2.8, "kept": 0.2, "broken": 2.5}, "kept_back_bonds": {"to": "Sn", "length_Å": [1.978, 2.23], "ICOHP_eV": [-6.07, -2.99], "ICOBI": [0.688, 0.422]}}], "broken_back_bonds_in_the_cell": 23, "held_by_hydrogen_bonds_alone": {"H₂O": 3}}, "levels_eV": {"about": "The edges are the highest filled and lowest empty levels on the mesh, from the vacuum over the top face. The whole slab's are often states of its untreated back, so the upper half's take only levels with a third or more of their weight above about the starting slab's middle, and can jump by 1 eV or more as a level crosses that share. They are a thin slab's, which may be surface states, and aren't the bulk's ionisation energy or electron affinity.", "edges": {"r²SCAN+rVV10": {"before": {"whole_slab": [-7.85, -6.41], "upper_half": [-7.85, -6.41]}, "after": {"whole_slab": [-4.59, -4.21], "upper_half": [-4.59, -3.14]}}, "HSE06": {"before": {"whole_slab": [-8.66, -6.23], "upper_half": [-8.66, -6.23]}, "after": {"whole_slab": [-4.86, -3.92], "upper_half": [-4.86, -2.82]}}}, "rise_of_the_vacuum_level_over_the_held_atoms'_potential": {"r²SCAN+rVV10": -2.02, "RPBE": -1.96, "rev-vdW-DF2": -2.08, "HSE06": -2.12}}, "other_structures": {"others_that_r²SCAN+rVV10_relaxed_to_within_0.01_to_0.2_eV_a_cell": 2, "some_with_other_sites_or_bonds (which needn't be the next lowest)": [{"r²SCAN+rVV10_energy_above_this_one_eV_a_cell": 0.06, "added_atoms": "18 H bonded to 1 O. Broken bonds of the surface's own: 22. New ones: 2."}]}, "structure": {"about": "Relaxed in r²SCAN+rVV10, in Cartesian Å, and without its 79 deepest atoms.", "cell": [[11.709, 0.0, 0.0], [4.018, 10.997, 0.0], [0.0, 0.0, 32.0]], "added": ["H 13.32 6.72 17.30", "H 14.48 9.91 17.25", "H 14.40 7.85 16.93", "H 5.55 4.34 16.61", "H 3.72 6.00 16.44", "H 9.57 1.66 16.18", "H 5.36 7.39 15.87", "H 6.03 3.08 15.78", "H 9.06 0.26 15.76", "H 2.28 1.93 15.70", "H 9.82 7.61 15.58", "H 11.23 0.32 15.47", "H 4.69 5.69 15.23", "H 13.45 7.10 15.03", "H 9.55 3.60 15.02", "H 6.95 5.76 14.78", "H 5.23 1.42 14.76", "H 5.93 5.62 12.97"], "others": ["O 3.40 9.17 17.24", "Sn 8.23 4.62 16.88", "Sn 5.28 9.90 16.77", "O 14.00 6.95 16.66", "O 6.25 3.64 16.59", "O 9.75 0.67 16.30", "O 4.64 5.74 16.21", "O 9.20 3.18 15.85", "O 5.62 8.25 15.48", "O 4.40 10.94 15.15", "O 7.87 5.69 15.11", "O 10.37 7.12 14.96", "O 2.73 1.61 14.91", "O 5.46 2.32 14.47", "O 13.26 7.33 14.09", "O 5.59 6.13 13.73", "O 10.11 4.54 13.65", "Sn 11.57 8.63 13.64", "O 11.78 2.36 13.63", "Sn 12.13 4.46 13.59", "Sn 3.70 3.34 13.57", "O 8.01 8.04 13.54", "Sn 1.40 0.84 13.52", "O 6.44 10.09 13.50", "Sn 9.13 6.25 13.48", "Sn 8.55 10.09 13.45", "Sn 5.99 8.10 13.40", "Sn 10.03 1.38 13.02", "Sn 3.10 8.02 12.87", "Sn 7.12 2.79 12.87", "O 10.55 7.29 12.31", "O 2.76 1.81 12.30", "O 11.65 0.10 12.25", "O 7.77 5.48 12.22", "O 13.19 9.01 12.19", "O 5.32 3.54 12.17", "O 12.37 4.57 11.43", "O 3.26 6.53 11.41", "O 8.56 10.09 11.39", "O 7.13 1.07 11.38", "O 5.95 8.18 11.35", "O 9.81 2.61 11.32", "Sn 10.49 7.32 10.25", "Sn 2.63 1.83 10.25", "Sn 7.86 5.51 10.24", "O 3.17 3.84 10.24", "O 11.04 9.34 10.24", "Sn 4.04 10.99 10.22", "O 3.48 9.00 10.22", "O 6.09 10.83 10.20", "Sn 13.09 9.17 10.19", "Sn 5.23 3.67 10.18", "O 7.31 3.51 10.18", "O 9.92 5.34 10.17", "O 9.65 0.13 10.15", "O 12.30 1.98 10.15", "O 8.45 7.50 10.15", "O 5.78 5.64 10.11", "Sn 13.67 5.50 10.10", "O 12.52 7.18 10.10", "Sn 5.86 0.03 10.08", "O 4.66 1.69 10.07", "Sn 11.10 3.66 10.07", "Sn 7.27 9.16 10.04", "Sn 4.63 7.30 9.98"]}, "notes_on_the_results": {"doubts": ["In r²SCAN+rVV10, aligned at the held atoms, its highest filled level lies at -0.2 eV from the starting surface's lowest empty one, so electrons have probably gone into the conduction band. The step to the next level is then no true gap, and the energy may depend more than usual on the cell, the mesh and the functional."]}, "run_times": ["r²SCAN+rVV10 relaxation of the starting surface in our DFT code, with other functionals' single points (144 atoms): 1,096 s on 16 vCPUs (AMD EPYC).", "r²SCAN+rVV10 relaxations of a gas in our DFT code, with other functionals' single points, 3 runs (1 to 3 atoms): 29 to 800 s each on 8 vCPUs (AMD EPYC).", "relaxations with the treatment undone, on the learned potential PET-MAD-S (1.6): 54 s on 16 vCPUs (AMD EPYC 9755).", "HSE06 single points in our DFT code, from r²SCAN+rVV10's states (144 atoms): 2,772 s on 32 vCPUs (AMD EPYC 9755).", "basin hopping on the learned potentials PET-MAD-XS and PET-MAD-S (1.6), 3 runs (162 atoms): 6,410 to 13,189 s each on 16 vCPUs (AMD EPYC, Intel Xeon).", "random changes to structures, with no calculation, 2 runs: 9 to 11 s each on 4 vCPUs (AMD EPYC).", "relaxations with a learned potential, and not DFT, 3 runs (162 atoms): 4 to 42 s each on one shared H100.", "r²SCAN+rVV10 relaxations of a coverage's candidates in our DFT code, with other functionals' single points (162 atoms): 5,742 s on 16 vCPUs (AMD EPYC).", "r²SCAN+rVV10 relaxations of the surfaces that products leave behind, in our DFT code, with other functionals' single points (159 atoms): 2,271 s on 16 vCPUs (AMD EPYC).", "HSE06 single points in our DFT code, from r²SCAN+rVV10's states (162 atoms): 107 s on one H100."]}